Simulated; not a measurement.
{"formula": "Fe2Rh3", "space_group": "P-3m1", "property": "Bader charges", "method": {"name": "r²SCAN, with Bader's analysis of the density", "program": "our DFT code", "known_error": "In our tests on over 100 crystals, our DFT code's and VASP's mean charges of an element differed by 0.01 e in the median, and by about 0.3 e at most, in perchlorates, where our DFT code's match a calculation with all the electrons."}, "notes": ["Sites are numbered by element in the order of the structure's list, and are given only where an element's atoms differ by 0.05 e or more.", "A Bader charge is not an oxidation state: in a salt it's usually smaller, and in an alloy it also counts how the atoms share the space.", "Our own script averages the atoms' charges, and gives any maximum of the density on a bond between two like atoms of a non-metal or metalloid to those atoms.", "Electrons between the atoms, as in an electride, count as an atom's unless the density has a maximum there.", "The remaining notes are on the crystal's structure and ground state.", "r²SCAN puts the magnetic metals Cr, Fe and Co too low in energy beside many of their compounds, so one that has been made can seem unstable, most of all where that element is among its competing phases.", "r²SCAN can give a metal moments that are too large, or that the real one lacks, and can choose the wrong order."], "caution": "The crystal's structure or ground state is in some doubt; see the notes after the results.", "values": {"mean_charges_e": {"Fe": 0.57, "Rh": -0.38}, "charges_of_unlike_sites_e": {"Rh1": -0.54, "Rh2": -0.3}, "mean_basin_volumes_Å3": {"Fe": 10.8, "Rh": 15.4}}, "structure": {"cell": {"a": 2.746, "c": 10.374}, "sites": [["Fe", "2d", "1/3", "2/3", 0.1989], ["Rh", "1a", 0, 0, 0], ["Rh", "2d", "1/3", "2/3", 0.6096]], "relaxed_in": "r²SCAN", "starting_structure": "a calculated one from the Alexandria database"}, "ground_state": {"method": "r²SCAN", "program": "our DFT code", "energy_above_hull_meV_per_atom": 126, "magnetic_order": "antiferromagnetic"}, "notes_on_the_results": {"notes": ["The remaining notes are on the crystal's structure and ground state.", "The ground state leaves out spin–orbit coupling, which is strong on Rh, and can change or remove the moments, and with them the order and any gap."]}, "run_times": {"this_property": ["Our DFT code, r²SCAN single point with Bader charges (10 atoms, 900 k-points, spin-polarised): 11 s on 16 vCPUs (AMD EPYC)."]}}